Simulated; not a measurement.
{"formula": "K3Bi3SnTe8", "space_group": "R-3m", "property": "Bader charges", "method": {"name": "r²SCAN+rVV10, with Bader's analysis of the density", "program": "our DFT code", "known_error": "In our tests on over 100 crystals, our DFT code's and VASP's mean charges of an element differed by 0.01 e in the median, and by about 0.3 e at most, in perchlorates, where our DFT code's match a calculation with all the electrons."}, "notes": ["Sites are numbered by element in the order of the structure's list, and are given only where an element's atoms differ by 0.05 e or more.", "A Bader charge is not an oxidation state: in a salt it's usually smaller, and in an alloy it also counts how the atoms share the space.", "Our own script averages the atoms' charges, and gives any maximum of the density on a bond between two like atoms of a non-metal or metalloid to those atoms.", "The values leave out spin–orbit coupling.", "The remaining notes are on the crystal's structure and ground state.", "Without spin–orbit coupling, the gap in r²SCAN+rVV10 of a compound of Pb, Bi or Po can be far wider than the real one, as it is in PbTe and Bi₂Te₃."], "values": {"mean_charges_e": {"K": 0.79, "Bi": 0.88, "Sn": 0.95, "Te": -0.75}, "charges_of_unlike_sites_e": {"Te1": -0.84, "Te2": -0.72}, "mean_basin_volumes_Å3": {"K": 23.3, "Bi": 26.4, "Sn": 21.2, "Te": 47.8}}, "structure": {"cell": {"a": 8.845, "c": 25.201}, "sites": [["K", "9d", 0.5, 0, 0.5], ["Bi", "9e", 0.5, 0, 0], ["Sn", "3a", 0, 0, 0], ["Te", "6c", 0, 0, 0.2614], ["Te", "18h", 0.1585, 0.8415, 0.0688]], "relaxed_in": "r²SCAN+rVV10", "starting_structure": "a calculated one from the Alexandria database"}, "ground_state": {"method": "r²SCAN+rVV10", "program": "our DFT code", "energy_above_hull_meV_per_atom": 39, "magnetic_order": "none"}, "notes_on_the_results": {"notes": ["The basins leave out 3% of the cell, where the density is under 0.001 electrons per bohr³."]}, "run_times": {"this_property": ["Our DFT code, r²SCAN+rVV10 single point with Bader charges (15 atoms, 108 k-points): 28 s on 16 vCPUs (Intel Xeon)."]}}